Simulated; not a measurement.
{"formula": "Sc3TaFe8", "space_group": "R3m", "property": "relaxed structure and formation energy", "method": {"name": "r²SCAN", "program": "dft", "known_error": "On magnetic metals in our tests, it missed measured formation enthalpies by 0.08 eV per atom and volumes by 2% on average."}, "notes": ["A learned potential took the relaxation's first steps, and DFT finished it. No distortion of lower symmetry was looked for, except any that an order of spins or orbitals brings, so the crystal may be unstable against one.", "The values with spin–orbit coupling rest on a further run, with no atom moved and the spins started along c. All the others leave it out.", "The hull is built from a list of measured and predicted phases of these elements, in the same method. Most of those were relaxed by a learned potential and then loosely by DFT, which in a few left the potential's cell as it was.", "In our tests the cohesive energies of 22 transition metals missed by 0.4 eV per atom on average, and a compound carries its elements' errors in proportion.", "The states at the Fermi level are averaged over about 0.1 eV.", "A label such as Sc1 counts that element's sites, in the structure's order.", "Our list of phases has no other structure of this formula, so none was compared.", "r²SCAN puts the magnetic metals Cr, Fe and Co too low in energy beside many of their compounds, so one that has been made can seem unstable, most of all where that element is among its competing phases. In our tests, the formation energies of CoSb, Co₂P, Zr₂Co, HfCo₂, FeGe, FeSi and Cr₃Si lay about 0.1 to 0.2 eV per atom above measured ones, but those of Pt's alloys with Cr or Fe (CrPt₃, FePt, FePt₃ and Fe₃Pt) lay about as far below.", "The magnetic orders were compared without spin–orbit coupling, which is strong on Ta, and can change which is lowest.", "r²SCAN can give a metal moments that are too large, or that the real one lacks, and can choose the wrong order."], "values": {"formation_energy_eV_per_atom": -0.159, "energy_above_hull_meV_per_atom": 0, "cohesive_energy_eV_per_atom": 4.94, "band_gap_eV": 0.0, "states_at_fermi_level_per_eV_per_atom": 0.34, "unenhanced_sommerfeld_coefficient_mJ_per_K2_per_mol_of_atoms": 0.81, "density_g_per_cm3": 7.42, "volume_Å3_per_atom": 14.22, "magnetic_order": "ferrimagnetic", "kind_of_order_is_decided_in_this_method": true, "net_moment_μB_per_formula_unit": 14.08, "formation_energy_with_spin_orbit_eV_per_atom": -0.16, "band_gap_with_spin_orbit_eV": 0.0, "states_at_fermi_level_with_spin_orbit_per_eV_per_atom": 0.34, "dimensions_of_bonding": 3, "is_polar": true, "nearest_neighbours_Å": {"Fe–Fe": 2.45, "Sc–Fe": 2.87, "Ta–Fe": 2.87}, "neighbours": {"Sc1": "12 Fe (3 at 2.87, 6 at 2.88 and 3 at 2.90 Å), 1 Sc at 3.03 Å and 3 Ta at 3.03 Å", "Sc2": "12 Fe (3 at 2.90, 6 at 2.92 and 3 at 2.93 Å) and 4 Sc (3 at 3.02 and 1 at 3.03 Å)", "Sc3": "12 Fe (3 at 2.90, 6 at 2.92 and 3 at 2.93 Å), 1 Ta at 3.02 Å and 3 Sc at 3.02 Å", "Ta": "12 Fe (3 at 2.87, 6 at 2.88 and 3 at 2.90 Å) and 4 Sc (1 at 3.02 and 3 at 3.03 Å)", "Fe1": "6 Fe at 2.45 Å, 3 Ta at 2.90 Å and 3 Sc at 2.90 Å [icosahedron]", "Fe2": "6 Fe (3 at 2.49 and 3 at 2.50 Å) and 6 Sc at 2.90 Å [icosahedron]", "Fe3": "6 Fe at 2.45 to 2.49 Å, 4 Sc (1 at 2.87, 2 at 2.92 and 1 at 2.93 Å) and 2 Ta at 2.88 Å [icosahedron]", "Fe4": "6 Fe at 2.45 to 2.50 Å, 1 Ta at 2.87 Å and 5 Sc (2 at 2.88, 2 at 2.92 and 1 at 2.93 Å) [icosahedron]"}, "lowest_mixture_of_other_formulas": [{"formula": "ScFe2", "space_group": "Fd-3m", "share_of_atoms": 0.75, "formation_energy_eV_per_atom": -0.164, "structure_is_from": "the Materials Project"}, {"formula": "TaFe2", "space_group": "P6_3/mmc", "share_of_atoms": 0.25, "formation_energy_eV_per_atom": -0.083, "structure_is_from": "the Materials Project"}], "energy_above_that_mixture_meV_per_atom": -15}, "structure": {"cell": {"a": 4.941, "c": 24.217}, "sites": [["Sc", "3a", 0, 0, 0], ["Sc", "3a", 0, 0, 0.125], ["Sc", "3a", 0, 0, 0.4997], ["Ta", "3a", 0, 0, 0.6246], ["Fe", "3a", 0, 0, 0.3122], ["Fe", "3a", 0, 0, 0.8123], ["Fe", "9b", 0.1658, 0.8342, 0.897], ["Fe", "9b", 0.1674, 0.8326, 0.3942]], "relaxed_in": "r²SCAN", "before_relaxation": {"source": "a calculated one from the Alexandria database", "space_group": "R3m", "cell": {"a": 4.904, "c": 23.976}, "sites": [["Sc", "3a", 0, 0, 0], ["Sc", "3a", 0, 0, 0.1249], ["Sc", "3a", 0, 0, 0.4993], ["Ta", "3a", 0, 0, 0.6241], ["Fe", "3a", 0, 0, 0.312], ["Fe", "3a", 0, 0, 0.812], ["Fe", "9b", 0.1658, 0.8342, 0.8969], ["Fe", "9b", 0.1676, 0.8324, 0.3939]]}}, "notes_on_the_results": {"notes": ["The formation energy is relative to hcp Sc (ferromagnetic in r²SCAN, unlike the real metal; the moments lower it by about 40 meV per atom), bcc Ta and ferromagnetic bcc Fe.", "The relaxed crystal is itself among the listed phases, one from Alexandria."]}, "run_times": {"relaxation_and_ground_state": ["The learned potential PET-OMat, first guess at the structure, which DFT may not use (12 atoms): 12 s on 4 vCPUs (AMD EPYC).", "r²SCAN single point, 13 runs (12 atoms): from 23 s (256 k-points, light settings) to 2.9 min (256 k-points, spin-polarised, light settings) on 4 vCPUs (AMD EPYC), summing to 21 min.", "r²SCAN single point, 51 runs (spin-polarised): from 17 s (24 atoms, 128 k-points, light settings) to 7.6 min (12 atoms, 256 k-points, light settings) on 16 vCPUs, summing to 1.8 h.", "r²SCAN single point, 2 runs (12 atoms, 256 k-points, spin-polarised, light settings): 2.4 to 6.0 min each on 32 vCPUs.", "r²SCAN relaxation, 2 runs (12 atoms, 256 k-points, spin-polarised): 1.7 min (6 steps) and 6.7 min (9 steps) on 16 vCPUs (AMD EPYC).", "r²SCAN single point, with its SCF unconverged, 4 runs (12 atoms, 256 k-points, spin-polarised, light settings): 3.2 to 6.5 min each on 4 vCPUs (AMD EPYC), summing to 17 min.", "r²SCAN single point with band energies (12 atoms, 500 k-points, bands at 150 k-points, spin-polarised): 1.9 min on 16 vCPUs (Intel Xeon).", "r²SCAN single point with density of states (12 atoms, 108 k-points, 864-point k-mesh for the density of states, spin-polarised): 20 s on 16 vCPUs (AMD EPYC).", "r²SCAN+SOC single point with density of states (12 atoms, 108 k-points, 864-point k-mesh for the density of states): 6.2 min on 16 vCPUs (AMD EPYC).", "Together these used 40 vCPU-hours."]}}